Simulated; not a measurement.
{"material": "amorphous Al₅₈Si₂₈Ca₁₄ oxide", "nominal_atomic_percent": {"Al": 22.57, "Ca": 5.45, "O": 61.09, "Si": 10.89}, "how_its_cells_were_made": "The learned potential PET-MAD-S 1.6 cooled 6 melts of about 101 atoms (starting temperature 3500 to 4300 K) at 77 to 94 K/ps, with its pressure corrected to DFT's, to 45% of their starting temperature, and then to 300 K in a few ps. VASP, in r²SCAN+rVV10 without spin, then relaxed each glass's atoms and volume at 0 K. Springs kept the hot anions from pairing. So fast a quench leaves more disorder than a real glass has, and the composition may really crystallise or unmix.", "cell": "Number 2 of 6. One cell's values scatter about the glass's.", "atoms_in_the_cell": {"Al": 22, "Ca": 6, "O": 61, "Si": 11}, "structure": {"method": "A learned potential's quench, last relaxed in r²SCAN+rVV10 by our DFT code.", "cubic_cell_side_angstrom": 10.704, "positions_angstrom": {"Al": [[0.8, 7.69, 10.48], [8.81, 9.22, 0.12], [4.74, 8.24, 5.69], [1.12, 1.79, 5.51], [6.86, 5.69, 5.89], [6.08, 7.33, 0.55], [7.41, 2.6, 7.7], [10.31, 8.78, 2.63], [5.94, 2.68, 4.93], [2.49, 9.6, 3.93], [9.71, 0.75, 1.56], [7.18, 7.62, 3.81], [1.56, 7.24, 4.82], [7.34, 4.89, 9.24], [5.25, 6.51, 8.23], [5.26, 0.36, 6.81], [8.4, 6.4, 1.18], [1.61, 4.47, 3.46], [3.15, 1.78, 3.96], [6.86, 8.84, 8.44], [4.66, 3.73, 9.76], [9.53, 5.86, 3.76]], "Ca": [[1.87, 2.78, 0.48], [2.26, 4.61, 7.95], [3.93, 9.19, 9.25], [6.69, 0.99, 10.22], [5.29, 5.33, 3.19], [7.55, 0.03, 3.8]], "O": [[8.43, 0.13, 0.58], [9.06, 2.29, 1.96], [5.65, 3.11, 2.96], [5.14, 2.45, 0.31], [1.03, 8.58, 3.67], [7.61, 8.08, 7.08], [0.65, 5.84, 4.1], [10.66, 10.68, 8.98], [8.36, 1.33, 8.49], [8.4, 3.54, 6.57], [10.02, 6.33, 10.49], [1.68, 6.56, 6.46], [5.93, 10.32, 8.41], [6.43, 3.36, 9.02], [8.44, 9.45, 9.1], [2.01, 0.51, 4.56], [5.72, 0.64, 2.02], [6.92, 6.6, 2.38], [4.54, 1.63, 4.91], [0.8, 7.8, 8.7], [3.46, 4.36, 0.35], [9.2, 10.17, 6.75], [6.76, 5.7, 7.69], [9.7, 10.38, 2.91], [2.22, 1.02, 9.58], [10.12, 1.78, 5.41], [9.56, 3.9, 4.14], [2.0, 3.09, 4.54], [6.23, 9.04, 3.07], [7.04, 5.72, 0.02], [3.12, 8.21, 4.88], [2.94, 5.3, 2.71], [8.91, 4.19, 9.37], [9.39, 7.31, 2.73], [10.49, 5.59, 7.89], [10.2, 7.8, 6.28], [1.89, 9.3, 10.37], [7.63, 2.14, 4.51], [6.22, 1.84, 6.69], [3.37, 2.0, 2.24], [3.62, 2.83, 8.62], [8.2, 6.17, 4.84], [4.31, 5.26, 8.85], [5.89, 7.7, 9.4], [7.78, 7.99, 0.57], [8.29, 8.8, 4.68], [1.66, 2.11, 7.13], [0.64, 3.64, 2.24], [3.61, 0.32, 7.52], [3.65, 9.88, 2.7], [10.4, 8.79, 0.78], [9.1, 5.0, 2.09], [4.42, 7.72, 7.32], [0.55, 0.81, 0.73], [5.89, 4.39, 5.28], [4.58, 6.58, 1.18], [0.88, 4.17, 9.72], [5.85, 7.03, 4.99], [5.47, 9.81, 5.66], [5.24, 9.14, 0.63], [1.98, 6.66, 0.55]], "Si": [[2.8, 1.55, 8.14], [1.1, 10.68, 10.15], [8.91, 2.81, 5.23], [10.26, 5.04, 9.47], [5.14, 9.76, 2.11], [0.41, 7.0, 7.39], [9.74, 3.59, 2.48], [4.97, 2.13, 1.89], [8.8, 8.67, 6.19], [3.19, 5.78, 1.1], [9.21, 10.69, 8.29]]}}, "density": {"method": "The volume that VASP's r²SCAN+rVV10 gave after the learned potential's quench.", "known_error": "It was 4% from the measured density (root mean square) in 45 oxide glasses and dense films.", "g_per_cm3": 2.87}, "thermal_conductivity": {"method": "Calculated by the harmonic theory of Allen and Feldman, in r²SCAN+rVV10 without spin, by our plane-wave PAW DFT code. That relaxed the cell's atoms again at its volume, to 0.003 eV/Å, and found its force constants by perturbation theory, at 500 eV and Γ. They were interpolated to 4×4×4 wavevectors, with the long-ranged forces of the Born charges. A mode's diffusivity sums its couplings to the others by the heat flux, and we gave that sum's delta function a Gaussian's standard deviation of 1.4 meV, which is four spacings of the lower half of the modes. The modes have Bose–Einstein statistics, and the structure is frozen at every temperature. Anharmonicity, the long free paths of sound waves, any electrons' heat and a film's interfaces are left out.", "known_error": "It usually reads low, and it failed its check on films. For about 55 bulk oxide glasses at room temperature, it gave a median 0.8 of the measured value, and 0.65 to 1.1 for eight in ten. About a quarter of those were measured as diffusivities, which we multiplied by our own heat capacities. For 19 oxide and nitride films the median was 0.8 too, but that range was 0.5 to 1.6, and it predicted the changes between one laboratory's films no better than assuming none. In–Zn and In–Ga–Zn oxides read 0.45 to 0.75, and no oxide of Hf or Zr could be checked. Other temperatures are nearly unchecked, and the cold values can be much lower still, as Si₃N₄'s was at 100 K.", "at_300_k_w_per_m_k": 1.15, "along_x_y_and_z_at_300_k_w_per_m_k": [1.11, 1.22, 1.13], "by_temperature_w_per_m_k": {"100 K": 0.516, "150 K": 0.764, "200 K": 0.939, "250 K": 1.06, "300 K": 1.15, "400 K": 1.27, "500 K": 1.34, "600 K": 1.38}}, "dielectric_response": {"method": "Perturbation theory in r²SCAN+rVV10 by our DFT code, on a shifted 2×2×2 mesh, with the ions' part from the harmonic modes at Γ. One soft mode can dominate that part in a cell.", "known_error": "These weren't themselves checked against measurements. In 356 oxide cells both constants were a median 2% above those of a method in VASP, whose static constant erred by about 25% against measured oxides. That one was 1.6 to 1.8 times too high for five of nine films with much La or Zr, and only 0.4 to 0.6 of the four highest measured constants, those of Nb₂O₅, SrTa₂O₆, LaLuO₃ and a bismuth borate.", "electronic_dielectric_constant": 2.65, "static_dielectric_constant": 8.94, "mean_born_charges_e": {"Al": 2.73, "Ca": 2.37, "O": -1.78, "Si": 3.12}}, "run_times": ["r²SCAN+rVV10 relaxation, perturbation theory with a field and Allen–Feldman sums in our DFT code (100 atoms): 406 s on 16 vCPUs (AMD EPYC)."]}